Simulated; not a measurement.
{"material": "amorphous Sb₄₂Ge₂₂Se₃₆", "nominal_atomic_percent": {"Ge": 22.0, "Sb": 42.0, "Se": 36.0}, "how_its_cells_were_made": "A learned potential (a NEP) cooled 6 melts of about 100 atoms (starting temperature 1200 K) at 0.7 K/ps, under 0.3 GPa, and another, PET-MAD, annealed them. VASP, in r²SCAN+rVV10 without spin, then relaxed each glass's atoms and volume at 0 K. The melts were cooled under a load, which was chosen to bring six trial glasses near their measured densities. So fast a quench leaves more disorder than a real glass has, and the composition may really crystallise or unmix.", "cell": "Number 1 of 6. One cell's values scatter about the glass's.", "atoms_in_the_cell": {"Ge": 22, "Sb": 42, "Se": 36}, "structure": {"method": "A learned potential's quench, last relaxed in r²SCAN+rVV10 by our DFT code.", "cubic_cell_side_angstrom": 14.349, "positions_angstrom": {"Ge": [[5.28, 14.11, 0.97], [6.09, 11.73, 0.92], [1.47, 6.39, 11.67], [0.99, 5.64, 1.15], [8.07, 1.18, 11.22], [8.63, 12.33, 7.48], [13.56, 5.25, 12.02], [9.18, 13.74, 13.99], [2.42, 13.57, 13.07], [10.88, 9.54, 9.33], [5.61, 11.85, 4.6], [4.97, 6.13, 10.44], [0.59, 7.96, 9.86], [6.57, 4.41, 9.88], [11.81, 4.17, 3.98], [12.98, 8.5, 5.97], [10.92, 7.05, 6.08], [8.62, 5.83, 9.58], [8.6, 14.16, 2.96], [6.01, 7.33, 12.29], [13.26, 10.0, 3.94], [9.59, 7.69, 8.17]], "Sb": [[14.08, 2.65, 6.82], [13.17, 2.45, 13.9], [6.27, 2.53, 8.03], [2.11, 6.0, 8.03], [12.78, 12.61, 7.15], [13.74, 12.39, 11.12], [11.47, 11.77, 12.78], [10.42, 12.94, 5.56], [2.27, 12.19, 4.32], [0.52, 6.59, 5.67], [2.23, 7.52, 13.95], [4.13, 9.55, 8.38], [1.71, 3.57, 4.57], [10.88, 7.39, 1.72], [11.71, 13.76, 9.56], [4.74, 6.07, 14.33], [11.13, 10.19, 2.32], [3.66, 4.02, 6.59], [8.07, 9.68, 7.0], [2.39, 8.37, 4.44], [5.57, 5.63, 5.13], [13.8, 12.65, 3.98], [9.57, 11.84, 9.97], [5.37, 9.92, 12.1], [13.3, 6.27, 2.95], [3.74, 2.82, 2.52], [5.83, 7.97, 1.88], [2.66, 0.12, 6.09], [7.81, 4.51, 6.62], [13.93, 13.0, 1.08], [10.83, 1.44, 6.16], [6.65, 13.67, 6.39], [4.32, 12.86, 7.79], [8.4, 2.42, 4.7], [10.63, 4.12, 10.04], [4.46, 0.32, 10.05], [9.17, 7.21, 4.07], [11.37, 8.88, 11.91], [9.5, 4.12, 12.79], [0.77, 0.31, 8.22], [13.27, 9.96, 8.18], [7.78, 10.75, 13.44]], "Se": [[10.11, 1.36, 12.52], [13.5, 2.95, 11.37], [2.52, 1.87, 9.34], [5.19, 7.07, 8.23], [3.93, 0.95, 13.72], [13.96, 8.96, 11.97], [3.27, 12.55, 11.13], [6.85, 3.16, 11.96], [3.16, 4.73, 11.05], [8.39, 6.89, 11.83], [8.67, 1.66, 8.96], [12.36, 1.82, 4.05], [5.86, 9.62, 5.69], [10.63, 13.89, 1.61], [0.4, 0.23, 12.28], [7.4, 0.92, 0.94], [6.0, 3.95, 3.15], [4.41, 10.08, 1.29], [7.48, 11.75, 2.88], [1.95, 12.07, 0.49], [11.65, 4.76, 6.35], [6.31, 10.39, 9.71], [9.52, 9.76, 4.86], [7.04, 13.52, 11.56], [2.7, 9.11, 10.53], [0.7, 9.08, 2.55], [8.01, 8.58, 0.55], [4.44, 0.26, 3.14], [1.16, 3.34, 0.33], [12.04, 6.31, 10.47], [12.93, 10.65, 0.39], [2.84, 5.67, 2.71], [1.75, 10.34, 6.11], [0.19, 4.39, 8.69], [12.01, 4.88, 13.98], [9.58, 4.1, 3.05]]}}, "density": {"method": "The volume that VASP's r²SCAN+rVV10 gave after the learned potential's quench.", "known_error": "It was about 4% under the measured density in 32 chalcogenide glasses and films.", "g_per_cm3": 5.37}, "thermal_conductivity": {"method": "Calculated by the harmonic theory of Allen and Feldman, in r²SCAN+rVV10 without spin, by our plane-wave PAW DFT code. That relaxed the cell's atoms again at its volume, to 0.003 eV/Å, and found its force constants by perturbation theory, at 300 eV and Γ. They were interpolated to 4×4×4 wavevectors. The long-ranged forces of the Born charges are left out in this cell, where the filled and empty levels at that k-point, which may be a defect's, lie within 0.5 eV, and the levels there are smeared by 0.05 eV. A mode's diffusivity sums its couplings to the others by the heat flux, and we gave that sum's delta function a Gaussian's standard deviation of 0.37 meV, which is four spacings of the lower half of the modes. The modes have Bose–Einstein statistics, and the structure is frozen at every temperature. Anharmonicity, the long free paths of sound waves, any electrons' heat and a film's interfaces are left out.", "known_error": "It usually reads low, and it failed its check on changes. For about 35 chalcogenide glasses and films at room temperature, it gave a median of about 0.75 of the measured value, and 0.6 to 1.15 for eight in ten. Most bulk selenides read about 0.7, as did Ge₂Sb₂Te₅, the best-measured film, while one laboratory's films and two Te-rich glasses mostly read high. It followed the changes among bulk Ge–Ga–Se glasses, but among like tellurides it did worse than assuming none. Other temperatures are unchecked, and many such glasses soften or crystallise below 600 K.", "at_300_k_w_per_m_k": 0.16, "along_x_y_and_z_at_300_k_w_per_m_k": [0.169, 0.152, 0.159], "by_temperature_w_per_m_k": {"100 K": 0.148, "150 K": 0.155, "200 K": 0.158, "250 K": 0.159, "300 K": 0.16, "400 K": 0.161, "500 K": 0.161, "600 K": 0.161}}, "run_times": ["r²SCAN+rVV10 relaxation, perturbation theory and Allen–Feldman sums in our DFT code (100 atoms): 968 s on 16 vCPUs (AMD EPYC)."]}